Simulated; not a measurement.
{"formula": "CrNi2Rh5", "space_group": "I4/mmm", "property": "magnetic moments under pressure", "method": {"name": "r²SCAN, from cells of slightly less and more volume with the shape and atoms relaxed, at 0 K", "program": "dft", "known_error": "In our tests of r²SCAN on three strongly magnetic metals, the net moment's fall with pressure was within 12% of the measured one in two of them, but three times too small in YFe₂, and in 29 crystals whose d ln m/d ln V was 1 or more, another meta-GGA found no magnetic order in half, and typically differed by a factor of two in the rest."}, "notes": ["The remaining notes are on the crystal's structure and ground state.", "r²SCAN puts the magnetic metals Cr, Fe and Co too low in energy beside many of their compounds, so one that has been made can seem unstable, most of all where that element is among its competing phases.", "r²SCAN can give a metal moments that are too large, or that the real one lacks, and can choose the wrong order."], "values": {"log_moment_slope_with_log_volume": 1.92, "hydrostatic_bulk_modulus_GPa": 231}, "structure": {"cell": {"a": 3.76, "c": 14.654}, "sites": [["Cr", "2a", 0, 0, 0], ["Ni", "4e", 0, 0, 0.2504], ["Rh", "2b", 0, 0, 0.5], ["Rh", "8g", 0, 0.5, 0.1284]], "relaxed_in": "r²SCAN", "starting_structure": "a calculated one from the Alexandria database"}, "ground_state": {"method": "r²SCAN", "program": "dft", "energy_above_hull_meV_per_atom": 25, "magnetic_order": "ferrimagnetic"}, "notes_on_the_results": {"notes": ["With 2% less and more volume (steps of 0.02 in ln V), and the shape and atoms relaxed, in the same magnetic order, the pressure changes by +4.86 and −4.39 GPa, which is a bulk modulus of 231 GPa. Each 1% of volume changes a by 0.31% and c by 0.38%.", "The integral of the spin density's size, which is 0.89 μB per atom, changes by −3.86% when squeezed and by +3.81% when stretched, so d ln m/d ln V is 1.92. The net moment changes by −0.071 and +0.074 μB per formula unit."]}, "run_times": {"this_property": ["r²SCAN relaxation in a fixed cell, 5 runs (8 atoms, 1,125 k-points, spin-polarised): from 10 s (1 step) to 26 s (3 steps) on 16 vCPUs, summing to 91 s."]}}